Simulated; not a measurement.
{"series": "Responses to fields and strains: Fluorite oxides with 4 La on cation sites, 2 Ti on cation sites and 2 anion vacancies, in a cell of 32 formula units, stress-free", "what_changes": "the host", "about": "These values are gathered from the members' own records, and the series may have further members that aren't given here. A pair of members is compared in the methods that have both. The methods disagree on it if two put it in opposite orders, each by more than any stated margin, and it's otherwise too close to tell if one is within that margin. Signs are counted likewise. A percentage is null where the mean size is within the margin. Agreement between methods doesn't show that they're right.", "quantities": [{"quantity": "the polar phase's mean static permittivity", "methods_and_checks": ["DFT, for one domain at 0 K, from structures that the learned potential PET-MAD proposed. Each functional has its own relaxations. Against measurements, the static permittivity of stress-free cells in r²SCAN+rVV10 had errors of −31 to +145% (8 values) in HfO2 and its alloys and −11 to +27% (6 values) in ZrO2 and its alloys."], "members": [{"member": "Hf0.5Zr0.5O2", "note": "In LDA the polar cell lies 29% of the way from the pure phase to the tetragonal phase, so its piezoelectric constants can be far from an undistorted one's.", "r²SCAN+rVV10": 26.1, "r²SCAN": 26.1, "PBEsol": 27.3, "LDA": 26.3, "HSE06": 25.0}, {"member": "HfO2", "note": "In every method the polar cell lies 31 to 33% of the way from the pure phase to the tetragonal phase, so its piezoelectric constants can be far from an undistorted one's.", "r²SCAN+rVV10": 25.6, "r²SCAN": 25.8, "PBEsol": 27.4, "LDA": 27.8, "HSE06": 24.9}, {"member": "ZrO2", "note": "In every method the polar cell lies 41 to 42% of the way from the pure phase to the tetragonal phase, so its piezoelectric constants can be far from an undistorted one's. The polar phase's ions don't respond linearly to fields of ±1 MV/cm in r²SCAN+rVV10, so its linear values may hold only for much smaller ones.", "r²SCAN+rVV10": 37.5, "r²SCAN": 38.7, "HSE06": 37.7}], "agreement": {"margin": 0.4, "all methods": {"on_each_member's_sign": {"agree": 3, "disagree": 0}, "on_each_pair's_order": {"agree": 2, "disagree": 1}}, "r²SCAN against r²SCAN+rVV10": {"on_each_member's_sign": {"agree": 3, "disagree": 0}, "on_each_pair's_order": {"agree": 2, "disagree": 0, "too_close_to_tell": 1}, "mean_difference": 0.467, "mean_absolute_difference_as_percent_of_the_mean_size": 1.6, "mean_absolute_difference_in_changes_between_members_as_percent_of_their_mean_size": 10.1}, "HSE06 against r²SCAN+rVV10": {"on_each_member's_sign": {"agree": 3, "disagree": 0}, "on_each_pair's_order": {"agree": 2, "disagree": 0, "too_close_to_tell": 1}, "mean_difference": -0.533, "mean_absolute_difference_as_percent_of_the_mean_size": 2.2, "mean_absolute_difference_in_changes_between_members_as_percent_of_their_mean_size": 10.9}, "PBEsol against r²SCAN+rVV10": {"on_each_member's_sign": {"agree": 2, "disagree": 0}, "on_each_pair's_order": {"agree": 0, "disagree": 0, "too_close_to_tell": 1}, "mean_difference": 1.5, "mean_absolute_difference_as_percent_of_the_mean_size": 5.8, "mean_absolute_difference_in_changes_between_members_as_percent_of_their_mean_size": 120.0}, "LDA against r²SCAN+rVV10": {"on_each_member's_sign": {"agree": 2, "disagree": 0}, "on_each_pair's_order": {"agree": 0, "disagree": 1}, "mean_difference": 1.2, "mean_absolute_difference_as_percent_of_the_mean_size": 4.6, "mean_absolute_difference_in_changes_between_members_as_percent_of_their_mean_size": 400.0}}}, {"quantity": "the polar phase's e33, in C/m²", "methods_and_checks": ["DFT, for one domain at 0 K, from structures that the learned potential PET-MAD proposed. Each functional has its own relaxations. Signs are for an axis along the polarisation, as counted from the fluorite structure. This quantity wasn't checked against measurements in HfO2 or ZrO2."], "members": [{"member": "Hf0.5Zr0.5O2", "note": "In LDA the polar cell lies 29% of the way from the pure phase to the tetragonal phase, so its piezoelectric constants can be far from an undistorted one's.", "r²SCAN": -0.29, "PBEsol": -0.02, "LDA": 0.13, "HSE06": -0.46}, {"member": "HfO2", "note": "In every method the polar cell lies 31 to 33% of the way from the pure phase to the tetragonal phase, so its piezoelectric constants can be far from an undistorted one's.", "r²SCAN": -0.99, "PBEsol": -1.08, "LDA": -0.56, "HSE06": -1.08}, {"member": "ZrO2", "note": "In every method the polar cell lies 41 to 42% of the way from the pure phase to the tetragonal phase, so its piezoelectric constants can be far from an undistorted one's. The polar phase's ions don't respond linearly to fields of ±1 MV/cm in r²SCAN+rVV10, so its linear values may hold only for much smaller ones.", "r²SCAN": 0.0, "HSE06": 0.19}]}, {"quantity": "the polar phase's d33 with its plane clamped, in pm/V", "methods_and_checks": ["DFT, for one domain at 0 K, from structures that the learned potential PET-MAD proposed. Each functional has its own relaxations. Signs are for an axis along the polarisation, as counted from the fluorite structure. This quantity wasn't checked against measurements in HfO2 or ZrO2."], "members": [{"member": "Hf0.5Zr0.5O2", "note": "In LDA the polar cell lies 29% of the way from the pure phase to the tetragonal phase, so its piezoelectric constants can be far from an undistorted one's.", "r²SCAN": -0.9, "PBEsol": -0.04, "LDA": 0.45, "HSE06": -1.41}, {"member": "HfO2", "note": "In every method the polar cell lies 31 to 33% of the way from the pure phase to the tetragonal phase, so its piezoelectric constants can be far from an undistorted one's. The polar phase's softest strain has a modulus of 35 GPa in r²SCAN+rVV10, 28 GPa in r²SCAN, 20 GPa in PBEsol, 53 GPa in LDA and 22 GPa in HSE06, so the constants d that involve it are uncertain.", "r²SCAN": -3.17, "PBEsol": -4.85, "LDA": -1.43, "HSE06": -3.45}, {"member": "ZrO2", "note": "In every method the polar cell lies 41 to 42% of the way from the pure phase to the tetragonal phase, so its piezoelectric constants can be far from an undistorted one's. The polar phase's ions don't respond linearly to fields of ±1 MV/cm in r²SCAN+rVV10, so its linear values may hold only for much smaller ones.", "r²SCAN": 2.12, "HSE06": 4.75}]}, {"quantity": "the tetragonal phase's mean static permittivity", "methods_and_checks": ["DFT, for one domain at 0 K, from structures that the learned potential PET-MAD proposed. Each functional has its own relaxations. Against measurements, the static permittivity of stress-free cells in r²SCAN+rVV10 had errors of −31 to +145% (8 values) in HfO2 and its alloys and −11 to +27% (6 values) in ZrO2 and its alloys."], "members": [{"member": "Hf0.5Zr0.5O2", "note": "In every method the tetragonal cell has distorted with the cell's own period, and only 31 to 41% of the Hf and Zr that could have eight bonds keep them. That can halve its permittivity.", "r²SCAN+rVV10": 28.0, "r²SCAN": 29.2, "PBEsol": 29.6, "LDA": 29.1, "HSE06": 28.8}, {"member": "HfO2", "note": "In every method the tetragonal cell has distorted with the cell's own period, and only 26 to 31% of the Hf and Zr that could have eight bonds keep them. That can halve its permittivity.", "r²SCAN+rVV10": 30.4, "r²SCAN": 28.1, "PBEsol": 30.6, "LDA": 28.8, "HSE06": 25.0}, {"member": "ZrO2", "note": "In every method the tetragonal cell has distorted with the cell's own period, and only 41 to 51% of the Hf and Zr that could have eight bonds keep them. That can halve its permittivity.", "r²SCAN+rVV10": 35.4, "r²SCAN": 36.4, "PBEsol": 36.7, "LDA": 33.8, "HSE06": 35.4}], "agreement": {"margin": 0.3, "all methods": {"on_each_member's_sign": {"agree": 3, "disagree": 0}, "on_each_pair's_order": {"agree": 2, "disagree": 1}}, "r²SCAN against r²SCAN+rVV10": {"on_each_member's_sign": {"agree": 3, "disagree": 0}, "on_each_pair's_order": {"agree": 2, "disagree": 1}, "mean_difference": -0.0333, "mean_absolute_difference_as_percent_of_the_mean_size": 4.8, "mean_absolute_difference_in_changes_between_members_as_percent_of_their_mean_size": 47.3}, "PBEsol against r²SCAN+rVV10": {"on_each_member's_sign": {"agree": 3, "disagree": 0}, "on_each_pair's_order": {"agree": 3, "disagree": 0}, "mean_difference": 1.03, "mean_absolute_difference_as_percent_of_the_mean_size": 3.3, "mean_absolute_difference_in_changes_between_members_as_percent_of_their_mean_size": 18.9}, "LDA against r²SCAN+rVV10": {"on_each_member's_sign": {"agree": 3, "disagree": 0}, "on_each_pair's_order": {"agree": 2, "disagree": 0, "too_close_to_tell": 1}, "mean_difference": -0.7, "mean_absolute_difference_as_percent_of_the_mean_size": 4.6, "mean_absolute_difference_in_changes_between_members_as_percent_of_their_mean_size": 36.5}, "HSE06 against r²SCAN+rVV10": {"on_each_member's_sign": {"agree": 3, "disagree": 0}, "on_each_pair's_order": {"agree": 2, "disagree": 1}, "mean_difference": -1.53, "mean_absolute_difference_as_percent_of_the_mean_size": 6.6, "mean_absolute_difference_in_changes_between_members_as_percent_of_their_mean_size": 83.8}}}, {"quantity": "the monoclinic phase's mean static permittivity", "methods_and_checks": ["DFT, for one domain at 0 K, from structures that the learned potential PET-MAD proposed. Each functional has its own relaxations. Against measurements, the static permittivity of stress-free cells in r²SCAN+rVV10 had errors of −31 to +145% (8 values) in HfO2 and its alloys and −11 to +27% (6 values) in ZrO2 and its alloys."], "members": [{"member": "Hf0.5Zr0.5O2", "r²SCAN+rVV10": 21.8, "r²SCAN": 22.4, "PBEsol": 23.0, "LDA": 21.9, "HSE06": 21.5}, {"member": "HfO2", "r²SCAN+rVV10": 20.6, "r²SCAN": 21.1, "PBEsol": 22.1, "LDA": 20.6, "HSE06": 20.3}, {"member": "ZrO2", "r²SCAN+rVV10": 23.1, "r²SCAN": 23.7, "PBEsol": 24.1, "LDA": 22.7, "HSE06": 22.8}], "agreement": {"margin": 0.2, "all methods": {"on_each_member's_sign": {"agree": 3, "disagree": 0}, "on_each_pair's_order": {"agree": 3, "disagree": 0}}, "r²SCAN against r²SCAN+rVV10": {"on_each_member's_sign": {"agree": 3, "disagree": 0}, "on_each_pair's_order": {"agree": 3, "disagree": 0}, "mean_difference": 0.567, "mean_absolute_difference_as_percent_of_the_mean_size": 2.6, "mean_absolute_difference_in_changes_between_members_as_percent_of_their_mean_size": 4.0}, "PBEsol against r²SCAN+rVV10": {"on_each_member's_sign": {"agree": 3, "disagree": 0}, "on_each_pair's_order": {"agree": 3, "disagree": 0}, "mean_difference": 1.23, "mean_absolute_difference_as_percent_of_the_mean_size": 5.6, "mean_absolute_difference_in_changes_between_members_as_percent_of_their_mean_size": 20.0}, "LDA against r²SCAN+rVV10": {"on_each_member's_sign": {"agree": 3, "disagree": 0}, "on_each_pair's_order": {"agree": 3, "disagree": 0}, "mean_difference": -0.1, "mean_absolute_difference_as_percent_of_the_mean_size": 0.8, "mean_absolute_difference_in_changes_between_members_as_percent_of_their_mean_size": 20.0}, "HSE06 against r²SCAN+rVV10": {"on_each_member's_sign": {"agree": 3, "disagree": 0}, "on_each_pair's_order": {"agree": 3, "disagree": 0}, "mean_difference": -0.3, "mean_absolute_difference_as_percent_of_the_mean_size": 1.4, "mean_absolute_difference_in_changes_between_members_as_percent_of_their_mean_size": 0.0}}}]}